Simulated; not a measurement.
{"formula": "Ba8SrB6N12", "space_group": "Pm-3m", "property": "dielectric response", "method": {"name": "r²SCAN perturbation theory, at 0 K", "program": "dft", "known_error": "In our tests against measurements, in r²SCAN, electronic permittivities of main-group and closed-shell compounds were typically 4% too high (65 crystals), and static ones under 20 were 4% off (85, mostly measured at room temperature)."}, "notes": ["But for a few atoms, the crystal's cell is nearly 2 copies of a smaller one. The smaller cell's bands and phonon branches are folded into this one's zone, so a gap may be direct, or a state or mode lie at Γ, only by that folding.", "The indices and the reflectance, at normal incidence, hold well below the gap and above the vibrations, and the polarisability is by Clausius and Mossotti's relation.", "Tensors have x along a and y in the plane of a and b, and a Born tensor is that of the atom at its site's listed position, with a row for each direction of the field. An element's sites are numbered in the structure's order.", "The listed frequencies are harmonic, at Γ and transverse, with each degenerate set given once, and a negative one is imaginary. Stability away from Γ wasn't calculated.", "The remaining notes are on the crystal's structure and ground state.", "The gap in r²SCAN is typically 20 to 30% too narrow, by our tests."], "caution": "Some of these results are doubtful; see the notes after them.", "values": {"static_permittivity": 17.1, "electronic_permittivity": 4.12, "ionic_permittivity": 13.0, "refractive_index": 2.03, "principal_refractive_indices": [2.03, 2.03, 2.03], "birefringence": 0.0, "reflectance_below_the_gap": 0.116, "electronic_polarisability_Å3_per_formula_unit": 61.7, "static_permittivity_tensor": [[17.1, 0, 0], [0, 17.1, 0], [0, 0, 17.1]], "electronic_permittivity_tensor": [[4.12, 0, 0], [0, 4.12, 0], [0, 0, 4.12]], "born_charges_e": [{"site": "Ba", "mean": 2.69, "tensor": [[2.69, -0.07, -0.07], [-0.07, 2.69, -0.07], [-0.07, -0.07, 2.69]]}, {"site": "Sr", "mean": 3.01}, {"site": "B1", "mean": 0.77, "tensor": [[3.35, 0, 0], [0, -0.53, 0], [0, 0, -0.53]]}, {"site": "B2", "mean": 0.82, "tensor": [[3.52, 0, 0], [0, -0.53, 0], [0, 0, -0.53]]}, {"site": "N1", "mean": -2.49, "tensor": [[-3.76, 0, 0], [0, -1.85, 0], [0, 0, -1.85]]}, {"site": "N2", "mean": -2.39, "tensor": [[-3.05, 0, 0], [0, -2.06, 0], [0, 0, -2.06]]}], "infrared_active_frequencies_cm-1": [93, 129, 167, 170, 206, 294, 599, 608, 1644, 1714], "permittivity_that_each_adds": [0.5, 3.92, 5.73, 2.31, 0.13, 0.18, 0.05, 0.01, 0.13, 0.04], "other_optical_frequencies_cm-1": [-14, 47, 60, 63, 93, 99, 138, 152, 155, 167, 183, 219, 221, 307, 599, 603, 1040, 1047, 1049, 1052], "highest_polar_longitudinal_frequency_cm-1": 1726}, "structure": {"cell": {"a": 7.973}, "sites": [["Ba", "8g", 0.2619, 0.2619, 0.2619], ["Sr", "1a", 0, 0, 0], ["B", "3c", 0, 0.5, 0.5], ["B", "3d", 0.5, 0, 0], ["N", "6e", 0.3306, 0, 0], ["N", "6f", 0.1681, 0.5, 0.5]], "relaxed_in": "r²SCAN", "starting_structure": "a calculated one from the Materials Project"}, "ground_state": {"method": "r²SCAN", "program": "dft", "energy_above_hull_meV_per_atom": 0, "magnetic_order": "none"}, "notes_on_the_results": {"notes": ["Of the 13.0 that the ions add to the mean permittivity, 5.73 comes from the vibration at 167 cm⁻¹ (kinetic energy 54% N, 22% Sr and 18% B), 3.92 from that at 129 cm⁻¹ (51% Ba, 22% N and 19% Sr) and 2.31 from that at 170 cm⁻¹ (65% N and 24% B).", "The lowest optical vibration's kinetic energy is 90% Ba and 10% N, and the highest one's 72% B and 28% N.", "The lowest frequency is too near zero to tell whether the crystal would distort, since for such a vibration a real one under 20 cm⁻¹ can't be told from an imaginary one.", "The structure's symmetry forbids piezoelectricity."]}, "run_times": {"this_property": ["r²SCAN DFPT Γ-point phonons, permittivity and Born charges with their ground state (27 atoms, 32 k-points, further k-points of its own for the field's response): 51 s on 16 vCPUs (AMD EPYC)."]}}